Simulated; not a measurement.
{"formula": "RbCaBrCl2", "space_group": "P4mm", "property": "Bader charges", "method": {"name": "r²SCAN+rVV10, with Bader's analysis of the density", "program": "our DFT code", "known_error": "In our tests on over 100 crystals, our DFT code's and VASP's mean charges of an element differed by 0.01 e in the median, and by about 0.3 e at most, in perchlorates, where our DFT code's match a calculation with all the electrons."}, "notes": ["A Bader charge is not an oxidation state: in a salt it's usually smaller, and in an alloy it also counts how the atoms share the space.", "Our own script averages the atoms' charges, and gives any maximum of the density on a bond between two like atoms of a non-metal or metalloid to those atoms.", "The remaining notes are on the crystal's structure and ground state.", "The gap of a halide in r²SCAN+rVV10 is typically 25 to 35% too narrow, by our tests."], "values": {"mean_charges_e": {"Rb": 0.89, "Ca": 1.57, "Br": -0.81, "Cl": -0.83}, "mean_basin_volumes_Å3": {"Rb": 32.0, "Ca": 12.7, "Br": 43.1, "Cl": 36.2}}, "structure": {"cell": {"a": 5.326, "c": 5.692}, "sites": [["Rb", "1a", 0, 0, 0], ["Ca", "1b", 0.5, 0.5, 0.44], ["Br", "1b", 0.5, 0.5, 0.9363], ["Cl", "2c", 0.5, 0, 0.4207]], "relaxed_in": "r²SCAN+rVV10", "starting_structure": "a calculated one, made by putting other elements into a structure from the Materials Project or the Crystallography Open Database and relaxing it with the learned potential PET-OMat"}, "ground_state": {"method": "r²SCAN+rVV10", "program": "our DFT code", "energy_above_hull_meV_per_atom": 28, "magnetic_order": "none"}, "run_times": {"this_property": ["Our DFT code, r²SCAN+rVV10 single point with Bader charges (5 atoms, 250 k-points): 15 s on 4 vCPUs (Intel Xeon)."]}}